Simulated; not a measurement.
{"formula": "Y3BC3", "space_group": "Cmcm", "property": "relaxed structure and formation energy", "method": {"name": "r²SCAN", "program": "dft", "known_error": "On alloys and other crystals with few anions or none in our tests, it missed measured formation enthalpies by 0.05 eV per atom and volumes by 1.5% on average. Its competing phases and elements may have used one too. Put on one zero, their energies agreed within 0.13 meV per atom in nine of ten, but about one magnetic run in fifty ended in another state."}, "notes": ["The hull is built from a list of measured and predicted phases of these elements, in the same method. Most of those were relaxed by a learned potential and then loosely by DFT, which in a few left the potential's cell as it was.", "In our tests the cohesive energies of 22 transition metals missed by 0.4 eV per atom on average, and a compound carries its elements' errors in proportion.", "The states at the Fermi level are averaged over about 0.1 eV.", "A label such as Y1 counts that element's sites, in the structure's order.", "The formation energy is relative to hcp Y (ferromagnetic in r²SCAN, unlike the real metal; the moments lower that metal by about 40 meV per Y atom), α-rhombohedral B and graphite.", "Our list of phases has no other structure of this formula, so none was compared."], "values": {"formation_energy_eV_per_atom": -0.583, "energy_above_hull_meV_per_atom": 0, "cohesive_energy_eV_per_atom": 6.5, "band_gap_eV": 0.0, "states_at_fermi_level_per_eV_per_atom": 0.09, "unenhanced_sommerfeld_coefficient_mJ_per_K2_per_mol_of_atoms": 0.22, "density_g_per_cm3": 4.91, "volume_Å3_per_atom": 15.16, "magnetic_order": "none", "dimensions_of_bonding": 3, "is_polar": false, "nearest_neighbours_Å": {"B–C": 1.45, "Y–C": 2.35}, "neighbours": {"Y1": "6 C at 2.53 to 2.64 Å and 12 Y (6 at 3.48, 2 at 3.52 and 4 at 3.65 Å) [YC₆ octahedron]", "Y2": "5 C at 2.35 to 2.66 Å, 1 B at 2.71 Å and 9 Y at 3.38 to 3.65 Å [2 more B at 3.08 Å]", "B": "2 C at 1.45 Å (180° apart) and 2 Y at 2.71 Å", "C1": "6 Y at 2.35 to 2.64 Å", "C2": "1 B at 1.45 Å and 5 Y at 2.55 to 2.66 Å"}, "lowest_mixture_of_other_formulas": [{"formula": "Y2BC2", "space_group": "I4/mmm", "share_of_atoms": 0.714, "formation_energy_eV_per_atom": -0.593, "structure_is_by_analogy": true}, {"formula": "Y3C4", "space_group": "P4/mnc", "share_of_atoms": 0.2, "formation_energy_eV_per_atom": -0.475, "structure_is_from": "the Materials Project"}, {"formula": "Y2C", "space_group": "R-3m", "share_of_atoms": 0.086, "formation_energy_eV_per_atom": -0.418, "structure_is_from": "the Materials Project"}], "energy_above_that_mixture_meV_per_atom": -29}, "structure": {"cell": {"a": 5.138, "b": 5.18, "c": 15.951}, "sites": [["Y", "4c", 0, 0.0878, 0.25], ["Y", "8f", 0, 0.417, 0.6025], ["B", "4a", 0, 0, 0], ["C", "4c", 0, 0.5984, 0.25], ["C", "8f", 0, 0.0943, 0.0859]], "relaxed_in": "r²SCAN", "before_relaxation": {"source": "a calculated one from the Open Quantum Materials Database", "space_group": "Cmcm", "cell": {"a": 5.136, "b": 5.174, "c": 15.995}, "sites": [["Y", "4c", 0, 0.0909, 0.25], ["Y", "8f", 0, 0.4157, 0.6022], ["B", "4a", 0, 0, 0], ["C", "4c", 0, 0.5966, 0.25], ["C", "8f", 0, 0.0944, 0.0863]]}}, "notes_on_the_results": {"notes": ["DFT reaches this structure both by itself and after a learned potential has taken the relaxation's first steps. No distortion of lower symmetry was looked for, except any that an order of spins or orbitals brings, so the crystal may be unstable against one.", "Through its 6 C, Y1 shares edges with 12 Y, and corners with 4 Y (Y–C–Y 178 to 180°). Through its 5 C, Y2 shares edges with 8 Y, and corners with 5 Y (Y–C–Y 168 to 176°). That count leaves out B.", "No lower state came from starting with parallel spins.", "It has no gap, as the valence and conduction bands overlap, by at least 0.45 eV."]}, "run_times": {"relaxation_and_ground_state": ["The learned potential PET-MAD, first guess at the structure, which DFT may not use (14 atoms): 18 s on 4 vCPUs (Intel Xeon).", "r²SCAN single point, 3 runs (14 atoms): from 13 s (48 k-points, spin-polarised) to 13 s (196 k-points, light settings) on 4 vCPUs (AMD EPYC), summing to 39 s.", "r²SCAN single point, 3 runs (14 atoms): from 8 s to 12 s (both of those: 196 k-points, spin-polarised, light settings) on 16 vCPUs (AMD EPYC), summing to 30 s.", "r²SCAN relaxation (14 atoms, 200 k-points, 7 steps): 20 s on 16 vCPUs (AMD EPYC).", "r²SCAN relaxation (14 atoms, 64 k-points, 3 steps): 15 s on 4 vCPUs (AMD EPYC).", "r²SCAN single point with band energies, 2 runs (14 atoms, 256 k-points): 16 s (bands at 198 k-points) and 24 s (bands at 621 k-points) on 16 vCPUs (AMD EPYC).", "r²SCAN single point with band energies, 2 runs (14 atoms, 256 k-points): 17 s (bands at 7 k-points) and 20 s (bands at 8 k-points) on 4 vCPUs (AMD EPYC).", "Together these used 31 vCPU-minutes."]}}